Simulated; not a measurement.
{"material": "amorphous SiO₂/largely crystalline HfO₂ with an oxide layer of 50% Gd and 50% P", "family": "dipole layers between amorphous silica and largely crystalline hafnia", "design": {"dopant": "P", "codopant": "Gd", "share": 50}, "added_cations_1e14_per_cm2": {"Gd": 3.63, "P": 3.63}, "method": "Learned potentials made this structure. NEP89 quenched the two films, and PET-MAD relaxed them, and then, with every mass set to 25 u, melted the middle of the stack at 5000 K, held it at 3200 K for 4.5 ps, cooled it to 1400 K in 9 ps and then to 100 K, and relaxed it. r²SCAN in VASP at 420 eV (PAW, Γ point, dipole correction) then relaxed it for up to 12 steps, towards 0.12 eV/Å. Atoms tagged 0 stayed where the potentials put them, and those tagged 2 moved as one body. A threshold shift is the vacuum step of a blank, which is the same stack with a layer of HfO₂, less this stack's. The learned potential is poor for open 4f shells, so it melted Y in place of Gd, and only the DFT relaxation tells the two apart. There Gd is trivalent, with its 4f electrons held in the core, so their levels are left out of the gap. In trials with P alone, no chain of bonds joined the silica to the hafnia in 3 of 16 cells. The shift of such a cell is that of two separate faces with the oxide between them, and not of a bonded gate stack. Our DFT code has no PAW file of Eu, Gd or Yb with 4f in the core, so VASP calculated these cells. The undoped ones are our DFT code's.", "check_against_measurements": {"summary": "This method missed its check against measured shifts twice. At first, against the stack with no layer, only three of La, Al, Y, Mg and Sc had the right sign, where four were asked. The blank was brought in after that, and Ti, Ta, Sr and three lanthanides were tried, the last with Y standing in for them in the melt. Differences between layers were then 0.32 V off (root mean square), where 0.25 was allowed and predicting no change gives 0.44. Against the blank, ten of the 11 shifts were too negative, and two of the three measured as positive weren't reproduced. The most negative shift was about twice the largest reported for it, and for the four new elements with negative measured shifts, differences were no better than predicting none. So the check supports a large change's direction, and not its size. Most measured doses are unknown, and two values are inferred from abstracts. The other elements, and the gap, thickness and energy, are unchecked.", "properties": {"threshold shift": {"bar": "missed, with differences between layers 0.32 V off, where 0.25 was allowed and predicting no change gives 0.44, and two of three measured positive shifts not reproduced", "least_change_taken_as_resolved": "0.75 V"}}}, "limits": "There is no silicon channel, gate metal or fixed charge, and the layer was put at the interface by hand. The potentials have no explicit long-range electrostatics. PET-MAD's energies favour large dipoles more than r²SCAN's do, so it probably exaggerates differences between layers. The slab's free faces can set its gap. The melt's height is fixed by an assumed volume for each oxide, which the added thickness mostly repeats.", "zero_of_the_shifts": "The blank only adds HfO₂ to HfO₂, which should shift nothing, yet its vacuum step lies 0.26 ± 0.05 V from that of the stack with no layer, for an unknown cause. So the zero of these shifts is unsure by about that much, and those from the blank were mostly more negative than the measured ones.", "cells": 127, "threshold_shift_V": {"mean": -0.364, "standard_error": 0.089}, "added_thickness_angstrom": {"mean": 3.275, "standard_error": 0.026}, "slab_gap_r2SCAN_plus_HSE06_opening_eV": {"mean": 4.9, "standard_error": 0.062}, "energy_per_cation_from_crystalline_oxide_eV": {"mean": -0.752, "standard_error": 0.036}, "single_cells_shifts_V": [0.43, -0.16, 0.16, 0.03, -0.73, 0.69, -0.24, -0.29, -0.34, 0.78, 0.11, 0.18, -0.85, -2.34, -0.05, -1.66, -1.69, 1.36, -0.98, 0.32, -0.93, -1.25, -2.68, -0.09, -1.22, 0.55, -0.54, -1.36, -0.4, 0.6, 0.8, -0.03, -0.67, 0.96, 0.22, -0.59, 0.28, -0.33, 0.71, -0.52, 0.32, 0.17, -1.45, 0.41, 0.89, 0.68, -1.13, 1.04, -1.17, -1.87, 0.4, 0.22, -0.52, 1.23, -0.59, -0.64, -3.25, -0.6, -1.09, -1.57, -1.39, 0.11, -0.14, -2.32, 0.06, 1.06, 1.69, 0.02, 3.05, 0.29, 0.7, -3.43, -0.24, -0.15, -0.63, -1.66, 0.4, -0.6, -1.17, -1.81, 0.01, 0.86, -0.57, 0.74, 0.91, 0.4, -0.82, -0.89, -0.57, 0.05, -0.03, -0.77, -1.1, -1.37, -0.72, -1.74, 0.05, -1.09, -2.22, -1.32, -2.5, 0.15, -0.56, 1.26, -0.05, 0.11, -1.23, 0.05, -0.32, -0.28, -1.1, -0.32, 0.73, -0.26, 1.27, -0.81, -1.24, 0.26, 0.39, -0.57, -1.77, -0.23, -1.2, -0.61, 0.13, -0.45, -0.38], "report": "Means over 127 cells, each ± its standard error. Learned potentials melted, quenched and relaxed them, and r²SCAN relaxed their middles further.\nLeft out: 1 because an atom of the melt reached an outer face.\nThreshold shift from the blank: −0.36 ± 0.09 V. Single cells scatter by 1.01 V, with quartiles of −1.04, −0.29 and +0.27 V.\nThat is a dipole of −0.13 ± 0.03 D for each added cation, counted positive where the hafnia's side is positive.\nFrom the stack with no layer, the shift would be −0.09 ± 0.09 V. The check against measurements didn't settle which zero is better.\nFormal ionic charges on the same atoms, with no electronic screening, would give −0.10 ± 0.29 V from the blank.\nMeasured with Gd alone, in other stacks: about −0.35 V from a cap of unknown dose, though +0.11 V without the gate's silicon overlayer (Caraveo-Frescas et al., Applied Physics Letters, 2012).\nNo measured shift was compared for P.\nGd: effective coordination number 5.1, with Gd–O bonds of 2.28 Å. Of its oxygens, 28% also bind Si and 47% Hf. Its depths have a standard deviation of 1.8 Å.\nP: effective coordination number 3.9, with P–O bonds of 1.54 Å. Of its oxygens, 14% also bind Si and 49% Hf. Its depths have a standard deviation of 1.5 Å.\nAgainst the stack with no layer, Si–O–Si bridges change by +0.3 ± 0.2 a cell, and oxygens on just one Si by −0.6 ± 0.4. Against the blank, whose HfO₂ itself opens about two bridges, they change by +2.4 ± 0.2 and −4.7 ± 0.3.\nCells with an O–O bond: 1.\nThickness added to the stack with no layer: +3.28 ± 0.03 Å. The melt was held 3.27 Å taller, by an assumed 45.0 Å³ for each added cation with its oxygen, so this thickness mostly repeats an input.\nGap of the whole slab: 4.90 ± 0.06 eV, against 5.09 in the blank. It is r²SCAN's mean of 3.80 eV, plus the 1.10 eV that HSE06 adds in 4 of the cells.\nIn r²SCAN the highest filled state lies 94% on O, with 27% in the two unmelted outer layers. In r²SCAN the lowest empty state lies 67% on Hf, 22% on O, 7% on Si, with 69% in the two unmelted outer layers. A state's shares are of its weight inside VASP's PAW spheres, and another division would give other shares.\nEnergy to take in a cation from Gd₂O₃ (space group 206, relaxed in r²SCAN in VASP) and P₂O₅ (space group 62, relaxed in r²SCAN in VASP): −0.75 ± 0.04 eV. It includes what the fast quench leaves in the glass.\nThe learned potential is poor for open 4f shells, so it melted Y in place of Gd, and only the DFT relaxation tells the two apart. There Gd is trivalent, with its 4f electrons held in the core, so their levels are left out of the gap.\nIn trials with P alone, no chain of bonds joined the silica to the hafnia in 3 of 16 cells. The shift of such a cell is that of two separate faces with the oxide between them, and not of a bonded gate stack.\nour DFT code has no PAW file of Eu, Gd or Yb with 4f in the core, so VASP calculated these cells. The undoped ones are our DFT code's.\nr²SCAN's root mean square force on the melted atoms was 0.31 eV/Å before it relaxed them. The largest force left in a cell has a median of 0.22 eV/Å, and is at most 2.04.", "run_times": ["melt and quench of 2 cells with the learned potential PET-MAD, 64 runs (168 atoms): 2,026 to 5,715 s each on 4 vCPUs (AMD EPYC, Intel Xeon).", "r²SCAN relaxation in VASP, 127 runs (168 atoms): 1,042 to 12,945 s each on 16 vCPUs (AMD EPYC, Intel Xeon).", "HSE06 single point in VASP, 4 runs (168 atoms): 2,112 to 3,821 s each on 16 vCPUs (AMD EPYC)."]}